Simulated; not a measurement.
{"formula": "K2BaCdBiSb", "space_group": "Pmc2_1", "property": "spin–orbit splittings at the band edges", "method": {"name": "r²SCAN with spin–orbit coupling", "program": "dft", "known_error": "In our tests on 11 semiconductors with no atom heavier than tellurium, r²SCAN's split-off energies were typically 5% under the measured ones (in Carrier and Wei, arXiv:cond-mat/0403409), while its gaps are usually too narrow, and its spin splittings have had only one test against measurement (Sakano et al., arXiv:1205.3005)."}, "notes": ["The bands, and so the gap, were made self-consistent with spin–orbit coupling, with no atom moved.", "The remaining notes are on the crystal's structure and ground state.", "Without spin–orbit coupling, the gap in r²SCAN+rVV10 of a compound of Pb, Bi or Po can be far wider than the real one, as it is in PbTe and Bi₂Te₃.", "With spin–orbit coupling a gap in r²SCAN+rVV10 is usually too narrow, so it needn't be nearer the real one than the gap without."], "structure": {"cell": {"a": 5.097, "b": 9.946, "c": 8.521}, "sites": [["K", "2a", 0, 0.1651, 0], ["K", "2b", 0.5, 0.0762, 0.3187], ["Ba", "2a", 0, 0.4508, 0.3429], ["Cd", "2b", 0.5, 0.3259, 0.691], ["Bi", "2a", 0, 0.1767, 0.6014], ["Sb", "2b", 0.5, 0.3884, 0.0544]], "relaxed_in": "r²SCAN+rVV10", "starting_structure": "a calculated one from the Open Quantum Materials Database"}, "values": {"r²SCAN_gap_without_the_coupling_eV": 0.33, "r²SCAN_gap_with_the_coupling_eV": 0.0}, "ground_state": {"method": "r²SCAN+rVV10", "program": "dft", "energy_above_hull_meV_per_atom": 0, "magnetic_order": "none"}, "notes_on_the_results": {"notes": ["With the coupling any gap is under 0.05 eV in this functional, so there are no band edges to tell of.", "HSE06 with the coupling keeps a gap, of 0.05 eV."]}, "run_times": {"this_property": ["r²SCAN single point, 2 runs (12 atoms): 15 s (24 k-points) and 42 s (90 k-points) on 4 vCPUs (Intel Xeon).", "r²SCAN single point with band energies (12 atoms, 48 k-points, bands at 90 k-points): 15 s on 16 vCPUs (AMD EPYC).", "r²SCAN single point with band energies (12 atoms, 48 k-points, bands at 15 k-points): 42 s on 4 vCPUs (Intel Xeon).", "r²SCAN+SOC single point with band energies (12 atoms, 32 k-points, with a search for the band edges over many further k-points): 71 s on 16 vCPUs (AMD EPYC).", "Together these used 30 vCPU-minutes."]}}